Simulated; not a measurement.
{"material": "amorphous SiO₂/largely crystalline HfO₂ with an oxide layer of 75% Yb and 25% Ta", "family": "dipole layers between amorphous silica and largely crystalline hafnia", "design": {"dopant": "Yb", "codopant": "Ta", "share": 25}, "added_cations_1e14_per_cm2": {"Ta": 1.81, "Yb": 5.44}, "method": "Learned potentials made this structure. NEP89 quenched the two films, and PET-MAD relaxed them, and then, with every mass set to 25 u, melted the middle of the stack at 5000 K, held it at 3200 K for 4.5 ps, cooled it to 1400 K in 9 ps and then to 100 K, and relaxed it. r²SCAN in VASP at 420 eV (PAW, Γ point, dipole correction) then relaxed it for up to 12 steps, towards 0.12 eV/Å. Atoms tagged 0 stayed where the potentials put them, and those tagged 2 moved as one body. A threshold shift is the vacuum step of a blank, which is the same stack with a layer of HfO₂, less this stack's. The learned potential is poor for open 4f shells, so it melted Lu in place of Yb, and only the DFT relaxation tells the two apart. There Yb is trivalent, with its 4f electrons held in the core, so their levels are left out of the gap. Our DFT code has no PAW file of Eu, Gd or Yb with 4f in the core, so VASP calculated these cells. The undoped ones are our DFT code's.", "check_against_measurements": "This method missed its check: for six elements, differences between mean shifts were 0.32 V off, where 0.25 was allowed and predicting no change gives 0.44. That supports a large change's direction, and not its size. The other quantities are unchecked. No measured shift was compared for Yb.", "limits": "There is no silicon channel, gate metal or fixed charge, and the layer was put at the interface by hand. The potentials have no explicit long-range electrostatics. PET-MAD's energies favour large dipoles more than r²SCAN's do, so it probably exaggerates differences between layers. The slab's free faces can set its gap. The melt's height is fixed by an assumed volume for each oxide, which the added thickness mostly repeats.", "note": "This is one small glass. Its step scatters from glass to glass by 0.6 to 1.2 V, depending on the layer, so only the mean of many is a prediction. A state's shares are of its weight inside VASP's PAW spheres, and another division would give other shares.", "zero_of_the_shifts": "The blank only adds HfO₂ to HfO₂, which should shift nothing, yet its vacuum step lies 0.26 ± 0.05 V from that of the stack with no layer, for an unknown cause. So the zero of these shifts is unsure by about that much, and those from the blank were mostly more negative than the measured ones.", "threshold_shift_of_all_cells_V": {"mean": 0.003, "standard_error": 0.075, "cells": 128, "mean_from_the_stack_with_no_layer": 0.268}, "r2SCAN": {"vacuum_step_hafnia_less_silica_eV": -1.144, "slab_gap_eV": 3.746, "highest_filled_state_shares": {"O": 0.92, "Si": 0.0, "Hf": 0.06, "Yb": 0.01, "Ta": 0.0}, "lowest_empty_state_shares": {"O": 0.13, "Si": 0.0, "Hf": 0.25, "Yb": 0.03, "Ta": 0.6}, "threshold_shift_V": -0.761, "largest_force_left_eV_per_angstrom": 0.113, "dopants": {"Ta": {"effective_coordination_number": 5.48, "oxygen_bond_angstrom": 1.971, "share_of_its_oxygens_on_Si": 0.0, "share_of_its_oxygens_on_Hf": 0.91}, "Yb": {"effective_coordination_number": 5.07, "oxygen_bond_angstrom": 2.17, "share_of_its_oxygens_on_Si": 0.54, "share_of_its_oxygens_on_Hf": 0.54}}, "Si_O_Si_bridges": 40, "oxygens_on_one_Si": 16, "O_O_bonds": 0}, "structure_from_the_learned_potentials": {"cell_angstrom": [10.5, 10.5, 29.0], "elements": "O O O O O Si O Si O O O O Si O Si O Si O Si O O O O Si O Si Si Si O Si O O O Si O Si Si O Si Si O O Si O O Si O Si O O O O O O O Si Si O O O O Si O O O O O O Si O O Si O Hf O O O O Hf Hf O O Hf O O Hf O O Hf O Hf O O O O O Hf O Hf O O O O O O O Hf O O O Hf Hf Hf O O Hf O Hf Hf O O O Hf Hf Hf O O O O O O Hf Hf Hf O O Hf O O O O O O Hf Yb Yb O O Yb O O O O O O Ta Yb Yb Yb O O O O Ta O O", "tags": "0001011101010110011000000001011011100000001011011100110001011111101111011222212112112211212122221211222212212112211212122211112221121112111112121111111111111111111111", "positions_angstrom": [[1.98, 3.914, 7.771], [7.871, 2.614, 7.888], [5.545, 5.747, 6.393], [4.75, 7.864, 9.995], [4.013, 0.08, 5.812], [10.004, 0.655, 10.967], [5.79, 4.842, 10.434], [3.481, 1.969, 14.217], [9.98, 6.447, 5.011], [7.582, 10.372, 12.636], [4.756, 4.007, 8.16], [4.478, 2.525, 10.39], [0.583, 4.335, 8.5], [6.922, 9.324, 10.101], [3.415, 8.25, 10.846], [0.914, 9.46, 8.75], [7.845, 2.907, 6.274], [9.449, 9.629, 11.025], [1.988, 0.006, 9.358], [8.814, 4.104, 5.752], [8.344, 1.584, 5.438], [6.611, 7.559, 8.07], [1.002, 4.284, 5.357], [5.262, 9.753, 6.428], [1.362, 9.98, 6.236], [8.335, 0.04, 5.96], [10.143, 5.045, 5.851], [7.893, 9.259, 11.456], [5.351, 8.254, 5.805], [0.658, 5.17, 13.672], [7.792, 7.836, 12.178], [2.798, 0.661, 8.064], [6.589, 2.725, 11.777], [5.02, 2.149, 11.88], [9.13, 1.062, 17.738], [9.176, 7.733, 5.649], [5.084, 4.227, 6.591], [10.095, 8.07, 6.946], [2.203, 3.553, 6.182], [0.196, 9.522, 7.301], [6.27, 3.27, 6.023], [4.989, 9.603, 8.016], [9.097, 0.679, 16.166], [9.394, 0.018, 7.215], [9.995, 1.351, 12.44], [4.521, 4.045, 9.752], [2.123, 1.965, 5.878], [1.955, 5.65, 10.808], [5.077, 0.665, 12.497], [8.827, 1.397, 10.11], [6.756, 10.362, 6.3], [8.835, 9.25, 5.031], [2.231, 7.197, 10.459], [10.201, 6.498, 13.971], [10.26, 2.956, 8.673], [2.582, 0.539, 6.465], [6.294, 7.138, 6.522], [3.002, 9.748, 10.341], [7.734, 7.048, 5.841], [9.257, 1.968, 15.187], [8.263, 3.937, 10.123], [7.057, 4.201, 11.161], [4.609, 1.517, 15.275], [1.611, 5.447, 12.376], [0.997, 0.897, 10.325], [10.331, 5.324, 7.453], [3.235, 4.804, 10.304], [0.73, 5.083, 9.912], [8.774, 2.704, 9.196], [10.374, 3.777, 13.522], [3.7, 4.014, 5.774], [5.846, 8.626, 9.075], [3.233, 9.53, 18.305], [1.875, 7.365, 22.462], [5.373, 0.682, 23.989], [0.125, 0.995, 22.163], [5.372, 3.489, 23.927], [10.486, 10.391, 15.763], [8.876, 2.115, 22.457], [6.422, 8.742, 16.625], [4.802, 7.472, 16.761], [1.873, 0.682, 23.984], [3.092, 4.371, 20.11], [4.07, 2.902, 12.995], [5.376, 8.742, 23.935], [5.376, 7.366, 22.466], [1.365, 5.336, 20.081], [1.733, 7.932, 20.378], [3.626, 10.03, 23.561], [7.692, 4.829, 12.502], [0.127, 10.032, 23.559], [7.534, 7.32, 15.663], [3.624, 0.996, 22.169], [8.875, 5.929, 23.987], [5.37, 5.928, 23.989], [7.129, 8.774, 21.984], [0.342, 2.111, 19.083], [0.125, 6.248, 22.167], [6.368, 0.414, 14.077], [5.458, 7.865, 20.382], [1.873, 5.928, 23.982], [3.624, 6.249, 22.167], [1.871, 3.489, 23.922], [7.124, 6.25, 22.174], [0.432, 8.447, 17.94], [3.618, 3.518, 21.972], [0.122, 4.778, 23.551], [6.515, 9.831, 18.434], [0.124, 8.769, 21.981], [6.82, 2.572, 17.943], [0.002, 8.976, 19.88], [3.621, 4.779, 23.553], [5.374, 2.114, 22.46], [8.931, 2.216, 20.122], [2.235, 2.755, 14.912], [7.126, 10.032, 23.565], [5.988, 1.978, 20.243], [1.874, 2.114, 22.453], [7.286, 8.424, 19.817], [1.878, 8.74, 23.93], [8.874, 3.49, 23.925], [0.12, 3.52, 21.968], [3.572, 8.304, 19.774], [2.03, 3.811, 16.664], [10.265, 5.6, 19.029], [4.073, 4.508, 15.951], [7.123, 3.523, 21.974], [7.125, 1.0, 22.175], [8.876, 8.741, 23.939], [8.323, 4.952, 18.923], [1.498, 1.723, 17.297], [7.123, 4.779, 23.558], [7.512, 1.065, 19.124], [1.578, 10.086, 17.32], [0.841, 0.155, 19.266], [8.88, 0.683, 23.986], [6.667, 3.83, 19.725], [1.884, 2.576, 20.272], [5.124, 4.695, 20.312], [9.103, 7.342, 20.171], [0.351, 3.905, 18.026], [3.634, 8.772, 21.979], [3.697, 6.398, 19.169], [8.876, 7.368, 22.467], [0.62, 1.48, 14.229], [3.454, 9.25, 14.152], [6.83, 2.284, 14.44], [7.216, 7.426, 18.083], [5.908, 3.262, 16.129], [5.414, 9.344, 14.944], [2.118, 8.816, 15.715], [7.596, 4.723, 15.563], [8.639, 9.927, 19.955], [2.17, 5.961, 17.203], [2.605, 0.647, 13.726], [4.129, 5.849, 17.37], [8.49, 2.848, 13.306], [0.828, 7.113, 16.013], [8.119, 6.545, 13.695], [9.683, 6.201, 17.144], [3.375, 3.867, 18.216], [1.424, 5.168, 15.099], [6.007, 5.058, 17.711], [7.782, 5.822, 17.071], [3.592, 8.204, 12.43], [7.696, 10.345, 15.822]]}, "structure_after_r2SCAN": {"cell_angstrom": [10.5, 10.5, 29.0], "elements": "O O O O O Si O Si O O O O Si O Si O Si O Si O O O O Si O Si Si Si O Si O O O Si O Si Si O Si Si O O Si O O Si O Si O O O O O O O Si Si O O O O Si O O O O O O Si O O Si O Hf O O O O Hf Hf O O Hf O O Hf O O Hf O Hf O O O O O Hf O Hf O O O O O O O Hf O O O Hf Hf Hf O O Hf O Hf Hf O O O Hf Hf Hf O O O O O O Hf Hf Hf O O Hf O O O O O O Hf Yb Yb O O Yb O O O O O O Ta Yb Yb Yb O O O O Ta O O", "tags": "0001011101010110011000000001011011100000001011011100110001011111101111011222212112112211212122221211222212212112211212122211112221121112111112121111111111111111111111", "positions_angstrom": [[1.98, 3.914, 7.771], [7.871, 2.614, 7.888], [5.545, 5.747, 6.393], [4.836, 7.891, 10.022], [4.013, 0.08, 5.812], [10.049, 0.661, 10.918], [5.771, 4.817, 10.421], [3.647, 2.062, 14.124], [9.98, 6.447, 5.011], [7.688, 10.392, 12.523], [4.756, 4.007, 8.16], [4.549, 2.436, 10.297], [0.583, 4.335, 8.5], [6.999, 9.376, 10.016], [3.459, 8.235, 10.806], [0.914, 9.46, 8.75], [7.845, 2.907, 6.274], [9.541, 9.618, 10.951], [2.005, -0.003, 9.348], [8.814, 4.104, 5.752], [8.344, 1.584, 5.438], [6.611, 7.559, 8.07], [1.002, 4.284, 5.357], [5.262, 9.753, 6.428], [1.362, 9.98, 6.236], [8.335, 0.04, 5.96], [10.143, 5.045, 5.851], [7.975, 9.265, 11.357], [5.351, 8.254, 5.805], [0.742, 5.238, 13.58], [7.84, 7.836, 12.05], [2.798, 0.661, 8.064], [6.688, 2.689, 11.655], [5.137, 2.09, 11.774], [9.363, 1.16, 17.573], [9.176, 7.733, 5.649], [5.084, 4.227, 6.591], [10.095, 8.07, 6.946], [2.203, 3.553, 6.182], [0.196, 9.522, 7.301], [6.27, 3.27, 6.023], [4.989, 9.603, 8.016], [9.314, 0.79, 16.002], [9.394, 0.018, 7.215], [10.066, 1.373, 12.374], [4.528, 3.985, 9.738], [2.123, 1.965, 5.878], [2.01, 5.64, 10.752], [5.181, 0.62, 12.436], [8.844, 1.391, 10.088], [6.756, 10.362, 6.3], [8.835, 9.25, 5.031], [2.334, 7.158, 10.334], [10.29, 6.565, 13.84], [10.26, 2.956, 8.673], [2.582, 0.539, 6.465], [6.294, 7.138, 6.522], [3.019, 9.729, 10.319], [7.734, 7.048, 5.841], [9.42, 2.092, 15.041], [8.294, 3.97, 10.073], [7.076, 4.212, 11.1], [4.768, 1.595, 15.184], [1.738, 5.522, 12.334], [1.04, 0.927, 10.288], [10.331, 5.324, 7.453], [3.22, 4.687, 10.294], [0.74, 5.09, 9.908], [8.78, 2.702, 9.185], [10.501, 3.834, 13.346], [3.7, 4.014, 5.774], [5.885, 8.651, 9.061], [3.498, 9.663, 18.066], [2.139, 7.51, 22.203], [5.637, 0.827, 23.73], [0.389, 1.141, 21.904], [5.636, 3.634, 23.668], [10.713, 10.538, 15.578], [9.14, 2.26, 22.198], [6.689, 8.844, 16.466], [5.1, 7.567, 16.554], [2.137, 0.828, 23.726], [3.367, 4.536, 19.886], [4.252, 2.927, 12.871], [5.64, 8.888, 23.677], [5.64, 7.512, 22.207], [1.658, 5.505, 19.872], [2.005, 8.089, 20.128], [3.89, 10.176, 23.302], [7.71, 4.85, 12.427], [0.391, 10.178, 23.3], [7.824, 7.441, 15.536], [3.888, 1.142, 21.91], [9.139, 6.075, 23.728], [5.634, 6.074, 23.73], [7.393, 8.92, 21.725], [0.601, 2.221, 18.896], [0.389, 6.394, 21.908], [6.555, 0.48, 13.982], [5.714, 8.013, 20.148], [2.137, 6.074, 23.724], [3.888, 6.395, 21.908], [2.135, 3.635, 23.663], [7.388, 6.395, 21.915], [0.666, 8.618, 17.695], [3.882, 3.664, 21.713], [0.386, 4.924, 23.293], [6.787, 9.942, 18.251], [0.388, 8.915, 21.722], [7.077, 2.655, 17.743], [0.271, 9.108, 19.636], [3.885, 4.924, 23.294], [5.638, 2.26, 22.201], [9.194, 2.319, 19.929], [2.424, 2.914, 14.758], [7.39, 10.178, 23.306], [6.21, 2.108, 20.027], [2.138, 2.259, 22.194], [7.55, 8.55, 19.609], [2.142, 8.886, 23.672], [9.138, 3.636, 23.667], [0.384, 3.666, 21.71], [3.839, 8.435, 19.526], [2.228, 3.941, 16.508], [10.465, 5.675, 18.956], [4.312, 4.618, 15.726], [7.387, 3.669, 21.715], [7.389, 1.145, 21.917], [9.14, 8.887, 23.68], [8.543, 5.026, 18.784], [1.72, 1.861, 17.102], [7.387, 4.925, 23.299], [7.77, 1.177, 18.95], [1.834, 10.223, 17.11], [1.116, 0.278, 19.056], [9.144, 0.828, 23.728], [6.883, 3.947, 19.491], [2.147, 2.718, 20.042], [5.38, 4.845, 20.11], [9.378, 7.457, 19.949], [0.603, 4.03, 17.9], [3.898, 8.918, 21.72], [3.958, 6.53, 18.947], [9.14, 7.514, 22.208], [0.791, 1.656, 14.078], [3.666, 9.382, 14.005], [6.984, 2.353, 14.312], [7.453, 7.518, 17.92], [6.113, 3.364, 15.975], [5.63, 9.428, 14.832], [2.332, 8.925, 15.545], [7.806, 4.858, 15.368], [8.917, 10.035, 19.737], [2.447, 6.133, 16.942], [2.738, 0.762, 13.643], [4.363, 5.964, 17.139], [8.618, 2.913, 13.17], [0.996, 7.257, 15.867], [8.206, 6.563, 13.593], [9.935, 6.305, 17.094], [3.628, 4.019, 17.997], [1.442, 5.216, 15.035], [6.264, 5.131, 17.526], [8.024, 5.918, 16.924], [3.606, 8.183, 12.39], [7.929, 10.431, 15.648]]}, "run_times": ["melt and quench of 2 cells with the learned potential PET-MAD, 64 runs (166 atoms): 2,061 to 5,567 s each on 4 vCPUs (AMD EPYC, Intel Xeon).", "r²SCAN relaxation in VASP, 128 runs (166 atoms): 935 to 7,889 s each on 16 vCPUs (AMD EPYC, Intel Xeon).", "HSE06 single point in VASP, 4 runs (166 atoms): 1,552 to 1,945 s each on 16 vCPUs (AMD EPYC)."]}